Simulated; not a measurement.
{"pair": "Cs–Hg", "atomic_numbers": [55, 80], "series": ["Short-range repulsion between Cs and another atom", "Short-range repulsion between Hg and another atom"], "about": "The energy of two neutral atoms as they're pushed together, over that of the separate atoms in the same method. It sets how an ion scatters and slows in plasma etching, sputtering and implantation. Each value is that of the lowest electronic state found with the nuclei at rest. A real collision can be too fast to stay in that state, and can eject electrons, and in a solid the neighbours change the last few eV.", "method": "All-electron calculations in PySCF, spin-unrestricted, with scalar relativity (spin-free X2C), Gaussian nuclei, density fitting and no spin–orbit coupling. The basis is Dyall's uncontracted all-electron triple-zeta one, to which we added even-tempered diffuse functions, and d and f functions in its gaps. It has no counterpoise correction. Of the functionals, r²SCAN is the main one, and only ωB97M-V has a term for dispersion.", "search": "At each distance r²SCAN searched the spins and the numbers of filled σ, π, δ and φ orbitals, in the like double-zeta basis, with real orbitals and the symmetry C2v. It moved one electron at a time, tried the neighbouring distances' configurations and orbitals, and tried opposite spins on the two atoms. The other methods ranked up to twelve of its configurations within 2 eV of its lowest, in that basis. Its own lowest few and each of theirs were then run in the triple-zeta basis, where each method gives its lowest. They all start from r²SCAN's orbitals, so they can miss a state that it puts higher or lacks, as where Hartree–Fock would part the two spins further, or slide into another of the same symmetry. No solution's stability was tested, so one may be a saddle point, and too high. For each free atom, up to eight within 2 eV were run in every method. A d-block atom was also run from every high-spin filling of its s and d orbitals, and of their hybrids. Under about 100 eV, Hartree–Fock then made a like search of its own for the pair, and gives the lower of its two results. MP2 and CCSD(T) weren't run on that search's states.", "correlated_methods": "CCSD(T) is unrestricted MP2 in the triple-zeta basis, plus the difference between CCSD(T) and MP2 in the double-zeta one, without its highest empty orbitals. For the pair it's the lowest over the configurations that are lowest in r²SCAN, ωB97M-V or MP2. A run with an amplitude over 0.6 has broken down, and isn't counted, for the pair or for an atom. CCSD(T) also needs the same Hartree–Fock determinant in both bases. So under 100 eV it isn't given where a jump in the difference between their MP2 correlation energies suggests otherwise, as at about 0.2% of points. MP2 and CCSD(T) correlate the outer 21 of the 135 electrons, and are given only at distances where a gap still lies between those and the rest. In MP2 tests of four heavy pairs that freeze shallow shells, that raised the repulsion by up to 4% at 20 to 110 eV, and by up to 16% at a few eV.", "formulas": "ZBL, Kr–C and Molière aren't calculations of this pair. They're the general screened Coulomb formulas that simulators of sputtering and implantation use, with the last two on Firsov's screening length, as in SDTrimSP's manual (Mutzke et al., report IPP 2019-02).", "numerical_checks": "A sample of 89 pairs was searched again, about twice as widely. Atoms with open d shells are the hardest to search, and there is one such atom in 39 of those pairs, and two in 14. Of the sample's 1845 distances, the second search was over 0.05 eV lower at 5 (at worst by 0.08 eV, for Mg–La at 2.2 Å, or 4% of its energy of 2.11 eV), and the first at 4 (at worst by 0.12 eV, for Br–Zr at 2 Å, or 7.1% of its energy of -1.67 eV). At 24 test geometries of 12 pairs, a much finer grid, exact integrals on the same density, and dropping fewer nearly dependent functions each moved r²SCAN's repulsion by at most 0.004 eV, and at most 0.7%.", "lab_check": "This sort of pair hasn't been checked against measurements, which we have only for pairs of noble gases. Pairs of noble gases missed our check against 26 curves of 14 pairs, which were fitted to the scattering of fast beams between 1954 and 1974, and mostly come from one review (Leonas, Sov. Phys. Usp. 15, 266 (1973)). At the middles of those curves, from 0.4 to 78 eV, r²SCAN's closest approach is off by a mean 5.4% (the mark was 5%, the signed mean is +3.7% and the worst 13%), CCSD(T)'s by 5.4% and the ZBL formula's by 9.7%. In its changes between pairs, of a mean 0.61 Å, r²SCAN is off by 21% (the mark was a third), with the right sign in 219 of the 222 over 0.1 Å.", "free_atoms_in_r²SCAN": {"Cs": {"spin": 1, "highest_filled_level_eV": -2.32}, "Hg": {"spin": 0, "highest_filled_level_eV": -7.01}}, "energies_eV": [{"distance_Å": 0.4, "r²SCAN": 9220.4, "LDA": 9197.6, "PBE0": 9215.2, "ωB97M-V": 9220.0, "Hartree–Fock": 9232.9, "ZBL": 10271.1, "Kr–C": 8810.7, "Molière": 10757.8}, {"distance_Å": 0.45, "r²SCAN": 6468.6, "LDA": 6449.0, "PBE0": 6465.2, "ωB97M-V": 6469.3, "Hartree–Fock": 6482.9, "MP2": 6477.9, "CCSD(T)": 6479.3, "ZBL": 7218.7, "Kr–C": 6105.6, "Molière": 7740.2}, {"distance_Å": 0.5, "r²SCAN": 4696.3, "LDA": 4679.4, "PBE0": 4694.0, "ωB97M-V": 4697.7, "Hartree–Fock": 4712.6, "MP2": 4706.8, "CCSD(T)": 4708.3, "ZBL": 5190.4, "Kr–C": 4328.1, "Molière": 5651.8}, {"distance_Å": 0.6, "r²SCAN": 2630.0, "LDA": 2615.7, "PBE0": 2629.3, "ωB97M-V": 2632.6, "Hartree–Fock": 2650.6, "MP2": 2641.9, "CCSD(T)": 2644.7, "ZBL": 2828.9, "Kr–C": 2294.1, "Molière": 3110.3}, {"distance_Å": 0.7, "r²SCAN": 1528.0, "LDA": 1516.7, "PBE0": 1527.9, "ωB97M-V": 1530.6, "Hartree–Fock": 1546.2, "MP2": 1536.3, "CCSD(T)": 1539.7, "ZBL": 1625.7, "Kr–C": 1282.1, "Molière": 1763.4}, {"distance_Å": 0.8, "r²SCAN": 932.9, "LDA": 923.5, "PBE0": 932.8, "ωB97M-V": 935.0, "Hartree–Fock": 947.6, "MP2": 940.1, "CCSD(T)": 941.9, "ZBL": 972.1, "Kr–C": 743.7, "Molière": 1021.0}, {"distance_Å": 0.9, "r²SCAN": 586.9, "LDA": 579.0, "PBE0": 586.4, "ωB97M-V": 588.1, "Hartree–Fock": 599.3, "MP2": 592.1, "CCSD(T)": 593.8, "ZBL": 600.2, "Kr–C": 443.0, "Molière": 600.7}, {"distance_Å": 1.0, "r²SCAN": 372.3, "LDA": 366.3, "PBE0": 372.1, "ωB97M-V": 373.3, "Hartree–Fock": 381.7, "MP2": 376.4, "CCSD(T)": 377.6, "ZBL": 380.7, "Kr–C": 269.0, "Molière": 357.8}, {"distance_Å": 1.1, "r²SCAN": 239.2, "LDA": 234.7, "PBE0": 239.0, "ωB97M-V": 239.9, "Hartree–Fock": 245.9, "MP2": 242.1, "CCSD(T)": 242.9, "ZBL": 247.3, "Kr–C": 165.7, "Molière": 215.3}, {"distance_Å": 1.2, "r²SCAN": 156.4, "LDA": 153.0, "PBE0": 156.3, "ωB97M-V": 156.9, "Hartree–Fock": 161.4, "MP2": 158.4, "CCSD(T)": 159.0, "ZBL": 164.2, "Kr–C": 103.2, "Molière": 130.6}, {"distance_Å": 1.3, "r²SCAN": 104.2, "LDA": 101.6, "PBE0": 104.2, "ωB97M-V": 104.6, "Hartree–Fock": 108.2, "MP2": 105.5, "CCSD(T)": 106.1, "ZBL": 111.1, "Kr–C": 64.81, "Molière": 79.81}, {"distance_Å": 1.4, "r²SCAN": 70.65, "LDA": 68.51, "PBE0": 70.69, "ωB97M-V": 70.98, "Hartree–Fock": 73.92, "MP2": 71.54, "CCSD(T)": 72.08, "ZBL": 76.54, "Kr–C": 40.99, "Molière": 49.05}, {"distance_Å": 1.5, "r²SCAN": 48.57, "LDA": 46.8, "PBE0": 48.66, "ωB97M-V": 48.88, "Hartree–Fock": 51.44, "MP2": 49.22, "CCSD(T)": 49.73, "ZBL": 53.56, "Kr–C": 26.07, "Molière": 30.3}, {"distance_Å": 1.6, "r²SCAN": 33.8, "LDA": 32.31, "PBE0": 33.92, "ωB97M-V": 34.1, "Hartree–Fock": 36.4, "MP2": 34.31, "CCSD(T)": 34.79, "ZBL": 38.01, "Kr–C": 16.67, "Molière": 18.8}, {"distance_Å": 1.8, "r²SCAN": 16.93, "LDA": 15.85, "PBE0": 17.12, "ωB97M-V": 17.24, "Hartree–Fock": 19.16, "MP2": 17.33, "CCSD(T)": 17.74, "ZBL": 19.84, "Kr–C": 6.891, "Molière": 7.322}, {"distance_Å": 2.0, "r²SCAN": 8.862, "LDA": 8.069, "PBE0": 9.081, "ωB97M-V": 9.162, "Hartree–Fock": 10.79, "MP2": 9.233, "CCSD(T)": 9.561, "ZBL": 10.76, "Kr–C": 2.886, "Molière": 2.887}, {"distance_Å": 2.2, "r²SCAN": 4.813, "LDA": 4.23, "PBE0": 5.034, "ωB97M-V": 5.072, "Hartree–Fock": 6.426, "MP2": 5.158, "CCSD(T)": 5.414, "ZBL": 6.002, "Kr–C": 1.221, "Molière": 1.15}, {"distance_Å": 2.4, "r²SCAN": 2.68, "LDA": 2.264, "PBE0": 2.89, "ωB97M-V": 2.887, "Hartree–Fock": 3.994, "MP2": 2.989, "CCSD(T)": 3.19, "ZBL": 3.418, "Kr–C": 0.521, "Molière": 0.462}, {"distance_Å": 2.6, "r²SCAN": 1.528, "LDA": 1.246, "PBE0": 1.723, "ωB97M-V": 1.684, "Hartree–Fock": 2.55, "MP2": 1.768, "CCSD(T)": 1.929, "ZBL": 1.977, "Kr–C": 0.224, "Molière": 0.187}, {"distance_Å": 2.8, "r²SCAN": 0.916, "LDA": 0.584, "PBE0": 1.022, "ωB97M-V": 1.033, "Hartree–Fock": 1.601, "MP2": 0.975, "CCSD(T)": 1.101, "ZBL": 1.156, "Kr–C": 0.097, "Molière": 0.076}, {"distance_Å": 3.0, "r²SCAN": 0.472, "LDA": 0.188, "PBE0": 0.544, "ωB97M-V": 0.559, "Hartree–Fock": 1.007, "MP2": 0.51, "CCSD(T)": 0.606, "ZBL": 0.682, "Kr–C": 0.042, "Molière": 0.031}, {"distance_Å": 3.25, "r²SCAN": 0.149, "LDA": -0.067, "PBE0": 0.209, "ωB97M-V": 0.222, "Hartree–Fock": 0.566, "MP2": 0.196, "CCSD(T)": 0.263, "ZBL": 0.356, "Kr–C": 0.015, "Molière": 0.01}, {"distance_Å": 3.5, "r²SCAN": -0.007, "LDA": -0.175, "PBE0": 0.042, "ωB97M-V": 0.057, "Hartree–Fock": 0.322, "MP2": 0.046, "CCSD(T)": 0.091, "ZBL": 0.187, "Kr–C": 0.005, "Molière": 0.003}, {"distance_Å": 3.75, "r²SCAN": -0.075, "LDA": -0.208, "PBE0": -0.035, "ωB97M-V": -0.016, "Hartree–Fock": 0.188, "MP2": -0.02, "CCSD(T)": 0.01, "ZBL": 0.099, "Kr–C": 0.002, "Molière": 0.001}], "closest_approach": {"about": "The turning point of a head-on collision with that energy in the centre-of-mass frame, by interpolating each method's energies.", "values": [{"energy_eV": 1, "distance_Å": {"r²SCAN": 2.768, "LDA": 2.664, "PBE0": 2.808, "ωB97M-V": 2.812, "Hartree–Fock": 3.003, "MP2": 2.792, "CCSD(T)": 2.833, "ZBL": 2.855, "Kr–C": 2.247, "Molière": 2.23}, "formulas'_errors_in_%_of_r²SCAN's_distance": {"ZBL": 3.1, "Kr–C": -18.8, "Molière": -19.4}, "of_the_methods_but_Hartree–Fock": {"spread_in_%_of_r²SCAN's_distance": 6.1, "against_ZBL": "all stop the atoms closer together"}}, {"energy_eV": 3, "distance_Å": {"r²SCAN": 2.361, "LDA": 2.309, "PBE0": 2.386, "ωB97M-V": 2.386, "Hartree–Fock": 2.528, "MP2": 2.399, "CCSD(T)": 2.424, "ZBL": 2.447, "Kr–C": 1.991, "Molière": 1.992}, "formulas'_errors_in_%_of_r²SCAN's_distance": {"ZBL": 3.7, "Kr–C": -15.7, "Molière": -15.6}, "of_the_methods_but_Hartree–Fock": {"spread_in_%_of_r²SCAN's_distance": 4.9, "against_ZBL": "all stop the atoms closer together"}}, {"energy_eV": 10, "distance_Å": {"r²SCAN": 1.962, "LDA": 1.935, "PBE0": 1.969, "ωB97M-V": 1.971, "Hartree–Fock": 2.028, "MP2": 1.974, "CCSD(T)": 1.985, "ZBL": 2.025, "Kr–C": 1.715, "Molière": 1.734}, "formulas'_errors_in_%_of_r²SCAN's_distance": {"ZBL": 3.2, "Kr–C": -12.6, "Molière": -11.6}, "of_the_methods_but_Hartree–Fock": {"spread_in_%_of_r²SCAN's_distance": 2.5, "against_ZBL": "all stop the atoms closer together"}}, {"energy_eV": 30, "distance_Å": {"r²SCAN": 1.634, "LDA": 1.62, "PBE0": 1.635, "ωB97M-V": 1.636, "Hartree–Fock": 1.658, "MP2": 1.638, "CCSD(T)": 1.643, "ZBL": 1.671, "Kr–C": 1.469, "Molière": 1.502}, "formulas'_errors_in_%_of_r²SCAN's_distance": {"ZBL": 2.3, "Kr–C": -10.1, "Molière": -8.0}, "of_the_methods_but_Hartree–Fock": {"spread_in_%_of_r²SCAN's_distance": 1.4, "against_ZBL": "all stop the atoms closer together"}}, {"energy_eV": 100, "distance_Å": {"r²SCAN": 1.31, "LDA": 1.304, "PBE0": 1.31, "ωB97M-V": 1.311, "Hartree–Fock": 1.32, "MP2": 1.314, "CCSD(T)": 1.315, "ZBL": 1.328, "Kr–C": 1.207, "Molière": 1.254}, "formulas'_errors_in_%_of_r²SCAN's_distance": {"ZBL": 1.3, "Kr–C": -7.9, "Molière": -4.3}, "of_the_methods_but_Hartree–Fock": {"spread_in_%_of_r²SCAN's_distance": 0.8, "against_ZBL": "all stop the atoms closer together"}}, {"energy_eV": 300, "distance_Å": {"r²SCAN": 1.048, "LDA": 1.044, "PBE0": 1.048, "ωB97M-V": 1.049, "Hartree–Fock": 1.054, "MP2": 1.051, "CCSD(T)": 1.052, "ZBL": 1.055, "Kr–C": 0.978, "Molière": 1.034}, "formulas'_errors_in_%_of_r²SCAN's_distance": {"ZBL": 0.6, "Kr–C": -6.7, "Molière": -1.3}, "of_the_methods_but_Hartree–Fock": {"spread_in_%_of_r²SCAN's_distance": 0.7, "against_ZBL": "all stop the atoms closer together"}}, {"energy_eV": 1000, "distance_Å": {"r²SCAN": 0.785, "LDA": 0.783, "PBE0": 0.785, "ωB97M-V": 0.786, "Hartree–Fock": 0.789, "MP2": 0.787, "CCSD(T)": 0.787, "ZBL": 0.794, "Kr–C": 0.745, "Molière": 0.804}, "formulas'_errors_in_%_of_r²SCAN's_distance": {"ZBL": 1.1, "Kr–C": -5.2, "Molière": 2.3}, "of_the_methods_but_Hartree–Fock": {"spread_in_%_of_r²SCAN's_distance": 0.5, "against_ZBL": "all stop the atoms closer together"}}, {"energy_eV": 3000, "distance_Å": {"r²SCAN": 0.577, "LDA": 0.576, "PBE0": 0.576, "ωB97M-V": 0.577, "Hartree–Fock": 0.578, "MP2": 0.577, "CCSD(T)": 0.577, "ZBL": 0.59, "Kr–C": 0.557, "Molière": 0.606}, "formulas'_errors_in_%_of_r²SCAN's_distance": {"ZBL": 2.3, "Kr–C": -3.5, "Molière": 5.2}, "of_the_methods_but_Hartree–Fock": {"spread_in_%_of_r²SCAN's_distance": 0.3, "against_ZBL": "all stop the atoms closer together"}}]}, "momentum_transfer_cross_section": {"about": "The classical scattering integral of 1 − cos θ over the impact area, at that energy in the centre-of-mass frame, by our own quadrature. A calculated curve counts only where it's positive, so the pair's attraction is left out. The nuclear stopping is the energy that the moving atom loses to one at rest, integrated over the impact area, and so is that area times half its loss in a head-on collision. It's for the elements' mean masses, and leaves out electronic stopping.", "values": [{"energy_eV": 100, "area_Å²": {"r²SCAN": 6.14, "LDA": 6.07, "PBE0": 6.13, "ωB97M-V": 6.14, "Hartree–Fock": 6.23, "MP2": 6.16, "CCSD(T)": 6.18, "ZBL": 6.34, "Kr–C": 5.14, "Molière": 5.49}, "formulas'_errors_in_%_of_r²SCAN's_area": {"ZBL": 3.3, "Kr–C": -16.3, "Molière": -10.6}, "nuclear_stopping": {"Cs on Hg": {"energy_in_the_laboratory_eV": 166, "eV_Å²": {"r²SCAN": 489.0, "ZBL": 505.0}}, "Hg on Cs": {"energy_in_the_laboratory_eV": 251, "eV_Å²": {"r²SCAN": 738.0, "ZBL": 762.0}}}}, {"energy_eV": 300, "area_Å²": {"r²SCAN": 3.99, "LDA": 3.96, "PBE0": 3.99, "ωB97M-V": 4.0, "Hartree–Fock": 4.03, "MP2": 4.01, "CCSD(T)": 4.02, "ZBL": 4.06, "Kr–C": 3.46, "Molière": 3.81}, "formulas'_errors_in_%_of_r²SCAN's_area": {"ZBL": 1.7, "Kr–C": -13.5, "Molière": -4.5}, "nuclear_stopping": {"Cs on Hg": {"energy_in_the_laboratory_eV": 499, "eV_Å²": {"r²SCAN": 955.0, "ZBL": 971.0}}, "Hg on Cs": {"energy_in_the_laboratory_eV": 753, "eV_Å²": {"r²SCAN": 1440.0, "ZBL": 1470.0}}}}, {"energy_eV": 1000, "area_Å²": {"r²SCAN": 2.34, "LDA": 2.32, "PBE0": 2.33, "ωB97M-V": 2.34, "Hartree–Fock": 2.36, "MP2": 2.35, "CCSD(T)": 2.35, "ZBL": 2.36, "Kr–C": 2.07, "Molière": 2.38}, "formulas'_errors_in_%_of_r²SCAN's_area": {"ZBL": 1.2, "Kr–C": -11.3, "Molière": 1.9}, "nuclear_stopping": {"Cs on Hg": {"energy_in_the_laboratory_eV": 1663, "eV_Å²": {"r²SCAN": 1860.0, "ZBL": 1880.0}}, "Hg on Cs": {"energy_in_the_laboratory_eV": 2509, "eV_Å²": {"r²SCAN": 2810.0, "ZBL": 2840.0}}}}, {"energy_eV": 3000, "area_Å²": {"r²SCAN": 1.3, "LDA": 1.3, "PBE0": 1.3, "ωB97M-V": 1.3, "Hartree–Fock": 1.31, "MP2": 1.31, "CCSD(T)": 1.31, "ZBL": 1.35, "Kr–C": 1.2, "Molière": 1.42}, "formulas'_errors_in_%_of_r²SCAN's_area": {"ZBL": 3.5, "Kr–C": -8.2, "Molière": 8.6}, "nuclear_stopping": {"Cs on Hg": {"energy_in_the_laboratory_eV": 4988, "eV_Å²": {"r²SCAN": 3120.0, "ZBL": 3220.0}}, "Hg on Cs": {"energy_in_the_laboratory_eV": 7528, "eV_Å²": {"r²SCAN": 4700.0, "ZBL": 4870.0}}}}]}, "electronic_states": {"about": "In r²SCAN. The screening is the energy as a share of the bare nuclei's repulsion. The spin is the excess of electrons with one spin over those with the other, or 2S. Where S² is well over S(S + 1), the determinant mixes several spin states, and its spin needn't be the true ground state's. Other methods' spins are given where their lowest configuration's differs. A dipole is positive if the second atom's end is. The next configuration's energy is over the lowest's, and is given only where one that was run lies within 1 eV. It has to differ in its numbers of σ, π, δ or φ electrons, or of doubly filled orbitals.", "values": [{"distance_Å": 0.4, "screening": 0.0582, "electrons": "46 σ, 54 π, 27 δ, 8 φ", "spin": 3, "S²": 3.76, "highest_filled_level_eV": -3.84, "dipole_D": -1.91, "next_configuration_eV": 0.13, "starts_tried": 20}, {"distance_Å": 0.45, "screening": 0.0459, "electrons": "46 σ, 53 π, 28 δ, 8 φ", "spin": 1, "S²": 0.76, "highest_filled_level_eV": -4.21, "dipole_D": 0.01, "spin_in_other_methods": {"Hartree–Fock": 3}, "next_configuration_eV": 0.02, "starts_tried": 19}, {"distance_Å": 0.5, "screening": 0.0371, "electrons": "46 σ, 53 π, 28 δ, 8 φ", "spin": 1, "S²": 0.76, "highest_filled_level_eV": -4.11, "dipole_D": -0.26, "starts_tried": 18}, {"distance_Å": 0.6, "screening": 0.0249, "electrons": "46 σ, 55 π, 26 δ, 8 φ", "spin": 3, "S²": 3.76, "highest_filled_level_eV": -4.03, "dipole_D": -2.55, "next_configuration_eV": 0.08, "starts_tried": 30}, {"distance_Å": 0.7, "screening": 0.0169, "electrons": "46 σ, 56 π, 27 δ, 6 φ", "spin": 3, "S²": 3.76, "highest_filled_level_eV": -2.02, "dipole_D": -1.16, "spin_in_other_methods": {"PBE0": 5, "ωB97M-V": 5, "Hartree–Fock": 5, "MP2": 1, "CCSD(T)": 1}, "next_configuration_eV": 0.04, "starts_tried": 29}, {"distance_Å": 0.8, "screening": 0.0118, "electrons": "47 σ, 58 π, 26 δ, 4 φ", "spin": 5, "S²": 8.76, "highest_filled_level_eV": -3.28, "dipole_D": 1.95, "spin_in_other_methods": {"LDA": 3}, "next_configuration_eV": 0.1, "starts_tried": 27}, {"distance_Å": 0.9, "screening": 0.00834, "electrons": "51 σ, 56 π, 24 δ, 4 φ", "spin": 1, "S²": 0.76, "highest_filled_level_eV": -2.37, "dipole_D": -1.53, "next_configuration_eV": 0.05, "starts_tried": 22}, {"distance_Å": 1.0, "screening": 0.00588, "electrons": "50 σ, 57 π, 24 δ, 4 φ", "spin": 1, "S²": 0.77, "highest_filled_level_eV": -2.07, "dipole_D": -1.63, "next_configuration_eV": 0.2, "starts_tried": 18}, {"distance_Å": 1.1, "screening": 0.00415, "electrons": "50 σ, 57 π, 24 δ, 4 φ", "spin": 1, "S²": 0.77, "highest_filled_level_eV": -2.24, "dipole_D": -3.69, "next_configuration_eV": 0.58, "starts_tried": 14}, {"distance_Å": 1.2, "screening": 0.00296, "electrons": "50 σ, 57 π, 24 δ, 4 φ", "spin": 1, "S²": 0.76, "highest_filled_level_eV": -2.37, "dipole_D": -4.72, "next_configuration_eV": 0.85, "starts_tried": 14}, {"distance_Å": 1.3, "screening": 0.00214, "electrons": "50 σ, 57 π, 24 δ, 4 φ", "spin": 1, "S²": 0.76, "highest_filled_level_eV": -2.44, "dipole_D": -5.3, "starts_tried": 14}, {"distance_Å": 1.4, "screening": 0.00156, "electrons": "50 σ, 57 π, 24 δ, 4 φ", "spin": 1, "S²": 0.76, "highest_filled_level_eV": -2.47, "dipole_D": -5.7, "starts_tried": 14}, {"distance_Å": 1.5, "screening": 0.00115, "electrons": "50 σ, 57 π, 24 δ, 4 φ", "spin": 1, "S²": 0.76, "highest_filled_level_eV": -2.45, "dipole_D": -6.01, "starts_tried": 14}, {"distance_Å": 1.6, "screening": 0.000854, "electrons": "50 σ, 57 π, 24 δ, 4 φ", "spin": 1, "S²": 0.76, "highest_filled_level_eV": -2.4, "dipole_D": -6.26, "starts_tried": 14}, {"distance_Å": 1.8, "screening": 0.000481, "electrons": "50 σ, 57 π, 24 δ, 4 φ", "spin": 1, "S²": 0.76, "highest_filled_level_eV": -2.25, "dipole_D": -6.63, "next_configuration_eV": 0.88, "starts_tried": 13}, {"distance_Å": 2.0, "screening": 0.00028, "electrons": "50 σ, 57 π, 24 δ, 4 φ", "spin": 1, "S²": 0.76, "highest_filled_level_eV": -2.08, "dipole_D": -6.88, "next_configuration_eV": 0.69, "starts_tried": 12}, {"distance_Å": 2.2, "screening": 0.000167, "electrons": "50 σ, 57 π, 24 δ, 4 φ", "spin": 1, "S²": 0.76, "highest_filled_level_eV": -1.92, "dipole_D": -7.12, "next_configuration_eV": 0.51, "starts_tried": 9}, {"distance_Å": 2.4, "screening": 0.000102, "electrons": "50 σ, 57 π, 24 δ, 4 φ", "spin": 1, "S²": 0.76, "highest_filled_level_eV": -1.79, "dipole_D": -7.41, "next_configuration_eV": 0.35, "starts_tried": 8}, {"distance_Å": 2.6, "screening": 6.27e-05, "electrons": "50 σ, 57 π, 24 δ, 4 φ", "spin": 1, "S²": 0.75, "highest_filled_level_eV": -1.69, "dipole_D": -7.78, "next_configuration_eV": 0.19, "starts_tried": 8}, {"distance_Å": 2.8, "screening": 4.05e-05, "electrons": "50 σ, 57 π, 24 δ, 4 φ", "spin": 1, "S²": 0.75, "highest_filled_level_eV": -1.6, "dipole_D": -8.19, "next_configuration_eV": 0.02, "starts_tried": 8}, {"distance_Å": 3.0, "screening": 2.24e-05, "electrons": "51 σ, 56 π, 24 δ, 4 φ", "spin": 1, "S²": 0.75, "highest_filled_level_eV": -2.16, "dipole_D": 1.23, "next_configuration_eV": 0.14, "starts_tried": 8}, {"distance_Å": 3.25, "screening": 7.65e-06, "electrons": "51 σ, 56 π, 24 δ, 4 φ", "spin": 1, "S²": 0.75, "highest_filled_level_eV": -2.2, "dipole_D": 0.53, "next_configuration_eV": 0.34, "starts_tried": 8}, {"distance_Å": 3.5, "screening": -4.14e-07, "electrons": "51 σ, 56 π, 24 δ, 4 φ", "spin": 1, "S²": 0.75, "highest_filled_level_eV": -2.23, "dipole_D": -0.02, "next_configuration_eV": 0.51, "starts_tried": 8}, {"distance_Å": 3.75, "screening": -4.46e-06, "electrons": "51 σ, 56 π, 24 δ, 4 φ", "spin": 1, "S²": 0.75, "highest_filled_level_eV": -2.27, "dipole_D": -0.43, "next_configuration_eV": 0.66, "starts_tried": 8}]}, "convergence_with_the_basis": [{"distance_Å": 0.6, "r²SCAN_eV": {"double_zeta": 2684.7, "triple_zeta": 2630.0, "quadruple_zeta": 2615.4}, "triple_over_quadruple_in_%": 0.6}, {"distance_Å": 1.1, "r²SCAN_eV": {"double_zeta": 245.6, "triple_zeta": 239.2, "quadruple_zeta": 237.8}, "triple_over_quadruple_in_%": 0.6}, {"distance_Å": 1.6, "r²SCAN_eV": {"double_zeta": 34.48, "triple_zeta": 33.8, "quadruple_zeta": 33.54}, "triple_over_quadruple_in_%": 0.8}, {"distance_Å": 2.4, "r²SCAN_eV": {"double_zeta": 2.768, "triple_zeta": 2.68, "quadruple_zeta": 2.651}, "triple_over_quadruple_in_%": 1.1}], "against_VASP": {"about": "How close VASP's PAW files can come. These are other runs than those above: r²SCAN without spin and with Fermi smearing of 0.3 eV, for the pair and its atoms, so that both codes treat spin and occupations alike. The values are free energies. VASP had its PBE-made files, a cubic box of 11 Å and the stated cutoff. Its error is against PySCF with all electrons, and includes those of its frozen cores, its overlapping spheres, its cutoff and its box, and that of PySCF's basis. The box's reached 3.5% in tests with Cs, at 3 eV. VASP's error is given as a percentage only where the all-electron repulsion is over 3 eV. A null is a run that didn't converge or finish, as VASP's may not where its spheres overlap far.", "values": [{"distance_Å": 1.1, "all_electrons_eV": 239.0, "VASP_eV": {"Cs_sv and Hg at 400 eV": 228.7, "Cs_sv_GW and Hg_sv_GW at 900 eV": 254.5}, "error_in_%": {"Cs_sv and Hg at 400 eV": -4.3, "Cs_sv_GW and Hg_sv_GW at 900 eV": 6.5}}, {"distance_Å": 1.2, "all_electrons_eV": 156.3, "VASP_eV": {"Cs_sv and Hg at 400 eV": 163.3, "Cs_sv_GW and Hg_sv_GW at 900 eV": 181.9}, "error_in_%": {"Cs_sv and Hg at 400 eV": 4.5, "Cs_sv_GW and Hg_sv_GW at 900 eV": 16.4}}, {"distance_Å": 1.3, "all_electrons_eV": 104.1, "VASP_eV": {"Cs_sv and Hg at 400 eV": 115.4, "Cs_sv_GW and Hg_sv_GW at 900 eV": 128.4}, "error_in_%": {"Cs_sv and Hg at 400 eV": 10.9, "Cs_sv_GW and Hg_sv_GW at 900 eV": 23.3}}, {"distance_Å": 1.4, "all_electrons_eV": 70.52, "VASP_eV": {"Cs_sv and Hg at 400 eV": 80.89, "Cs_sv_GW and Hg_sv_GW at 900 eV": 88.56}, "error_in_%": {"Cs_sv and Hg at 400 eV": 14.7, "Cs_sv_GW and Hg_sv_GW at 900 eV": 25.6}}, {"distance_Å": 1.5, "all_electrons_eV": 48.44, "VASP_eV": {"Cs_sv and Hg at 400 eV": 56.4, "Cs_sv_GW and Hg_sv_GW at 900 eV": 59.68}, "error_in_%": {"Cs_sv and Hg at 400 eV": 16.4, "Cs_sv_GW and Hg_sv_GW at 900 eV": 23.2}}, {"distance_Å": 1.6, "all_electrons_eV": 33.66, "VASP_eV": {"Cs_sv and Hg at 400 eV": 39.28, "Cs_sv_GW and Hg_sv_GW at 900 eV": 39.71}, "error_in_%": {"Cs_sv and Hg at 400 eV": 16.7, "Cs_sv_GW and Hg_sv_GW at 900 eV": 18.0}}, {"distance_Å": 1.8, "all_electrons_eV": 16.78, "VASP_eV": {"Cs_sv and Hg at 400 eV": 19.29, "Cs_sv_GW and Hg_sv_GW at 900 eV": 18.24}, "error_in_%": {"Cs_sv and Hg at 400 eV": 14.9, "Cs_sv_GW and Hg_sv_GW at 900 eV": 8.7}}, {"distance_Å": 2.0, "all_electrons_eV": 8.691, "VASP_eV": {"Cs_sv and Hg at 400 eV": 9.802, "Cs_sv_GW and Hg_sv_GW at 900 eV": 9.123}, "error_in_%": {"Cs_sv and Hg at 400 eV": 12.8, "Cs_sv_GW and Hg_sv_GW at 900 eV": 5.0}}, {"distance_Å": 2.2, "all_electrons_eV": 4.615, "VASP_eV": {"Cs_sv and Hg at 400 eV": 5.138, "Cs_sv_GW and Hg_sv_GW at 900 eV": 4.795}, "error_in_%": {"Cs_sv and Hg at 400 eV": 11.3, "Cs_sv_GW and Hg_sv_GW at 900 eV": 3.9}}, {"distance_Å": 2.4, "all_electrons_eV": 2.444, "VASP_eV": {"Cs_sv and Hg at 400 eV": 2.72, "Cs_sv_GW and Hg_sv_GW at 900 eV": 2.559}}]}, "run_times": ["a free atom's levels in PySCF, in r²SCAN and then Hartree–Fock, to choose its frozen core, 2 runs (1 atoms): 6 to 8 s each on 16 vCPUs (AMD EPYC).", "all-electron runs of a free atom in PySCF: a search of its configurations in r²SCAN, and then LDA, PBE0, ωB97M-V, Hartree–Fock, MP2 and CCSD(T), 2 runs (1 atoms): 43 to 48 s each on 16 vCPUs (AMD EPYC, Intel Xeon).", "all-electron runs of the pair at each distance in PySCF: a search of its configurations in r²SCAN, and then LDA, PBE0, ωB97M-V, Hartree–Fock, MP2 and CCSD(T) (2 atoms): 12,851 s on 32 vCPUs (Intel Xeon).", "a search of the pair's configurations, in all-electron Hartree–Fock in PySCF (2 atoms): 3,116 s on 32 vCPUs (Intel Xeon).", "all-electron r²SCAN single points without spin in PySCF, of the pair and its atoms (2 atoms): 357 s on 16 vCPUs (AMD EPYC)."]}